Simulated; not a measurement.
{"formula": "Sc2VCo3", "space_group": "P6_3/mmc", "property": "magnetic ordering temperature, exchange couplings and magnons", "method": {"name": "r²SCAN linear response, with a classical Monte Carlo", "program": "The DFT code and UppASD 6.0.2"}, "notes": ["The spins are turned slightly, with all the electrons free to relax, and the energy is mapped on E = −Σ J e·e over pairs of unit vectors, so a positive J favours parallel spins.", "The response is on a k-mesh of 700 points, with 132 empty bands and a smearing of 0.1 eV.", "The model leaves out anisotropy, which can hold a collinear order against a small gain.", "The Curie–Weiss temperature is much rougher than an ordering temperature, and can have the wrong sign where couplings compete.", "A coupling's neighbours are the number of such pairs that an atom of its first site has, on average.", "The remaining notes are on the crystal's structure and ground state.", "r²SCAN puts the magnetic metals Cr, Fe and Co too low in energy beside many of their compounds, so one that has been made can seem unstable, most of all where that element is among its competing phases."], "caution": "Some of these results are doubtful; see the notes after them.", "values": {"neel_temperature_K": null, "mean_field_temperature_K": null, "curie_weiss_temperature_K": 2.0, "model_keeps_the_order": false, "magnon_bandwidth_meV": null, "chief_couplings": [{"pair": "Co–Co", "distance_Å": 2.45, "neighbours": 2, "spins": "parallel", "J_meV": -1.29}, {"pair": "Co–Co", "distance_Å": 2.59, "neighbours": 2, "spins": "parallel", "J_meV": 1.86}, {"pair": "Co–Co", "distance_Å": 4.04, "neighbours": 4, "spins": "opposed", "J_meV": 0.21}, {"pair": "Co–Co", "distance_Å": 4.37, "neighbours": 4, "spins": "parallel", "J_meV": 0.71}, {"pair": "Co–Co", "distance_Å": 4.73, "neighbours": 4, "spins": "opposed", "J_meV": 0.44}, {"pair": "Co–Co", "distance_Å": 4.8, "neighbours": 2, "spins": "opposed", "J_meV": -1.93}, {"pair": "Co–Co", "distance_Å": 5.04, "neighbours": 4, "spins": "parallel", "J_meV": -0.47}, {"pair": "Co–Co", "distance_Å": 5.04, "neighbours": 2, "spins": "parallel", "J_meV": -0.02}, {"pair": "Co–Co", "distance_Å": 7.51, "neighbours": 2, "spins": "parallel", "J_meV": 0.3}]}, "structure": {"cell": {"a": 5.041, "c": 7.51}, "sites": [["Sc", "4f", "1/3", "2/3", 0.0608], ["V", "2a", 0, 0, 0], ["Co", "6h", 0.8285, 0.657, 0.25]], "relaxed_in": "r²SCAN", "starting_structure": "a calculated one from the Alexandria database"}, "ground_state": {"method": "r²SCAN", "program": "dft", "energy_above_hull_meV_per_atom": 57, "magnetic_order": "antiferromagnetic", "kind_of_order_is_decided_in_this_method": false}, "notes_on_the_results": {"notes": ["In this calculation it is a metal.", "All of one atom's couplings add up to: Co +4.96 meV. In such a sum each counts as positive where it favours this order. The model fades them out between 7 and 14 Å, and each sum is of the faded ones, though the chief couplings are given whole. Couplings that aren't listed change these sums markedly. In the model, parallel spins lie 2.2 meV per spin above this order, with the structure held.", "Cooled in UppASD, the model ends in a spiral or canted state, 2.9 meV per spin below this order. That gain is 54.1% of the cooled state's energy. In that state the Co–Co pairs at 2.45 Å that are parallel in this order have a mean cosine of −0.45, and the Co–Co pairs at 4.73 Å that are opposed in this order have a mean cosine of +0.77.", "In a classical Monte Carlo (UppASD) the cooled state orders at 29 K, against 42 K in mean field. Since that state isn't the collinear order that was calculated, neither of its temperatures is given as a value. Couplings from small turns may not hold so far from the calculated order, so they suggest only that turning some spins would lower it. Moments this small change their size as they turn, which the model leaves out, so the temperatures may be wrong by a factor of two or more.", "The remaining notes are on the crystal's structure and ground state.", "The magnetic order is undecided, since the lowest states are too close to rank with confidence. DFT often gives a metal weak moments that the real one lacks, so this one's may not be real."]}, "run_times": {"this_property": ["r²SCAN single point (12 atoms, 108 k-points, spin-polarised, light settings): 14 s on 4 vCPUs (AMD EPYC).", "r²SCAN single point with exchange couplings (12 atoms, 700 k-points, spin-polarised): 51 min on 16 vCPUs (AMD EPYC).", "UppASD, classical Heisenberg Monte Carlo temperature scan with the model's ground state (6 spins and 1,278 couplings per cell, supercells of some thousands of spins): 1.7 min on 16 vCPUs (AMD EPYC).", "Together these used 14 vCPU-hours."]}}